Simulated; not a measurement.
{"formula": "Cs2Mn3Te4", "space_group": "Ibam", "property": "refractive index and optical absorption", "method": {"name": "r²SCAN+rVV10 by independent particles, moved to HSE06's gap, without excitons, local fields, phonons or spin–orbit coupling", "program": "dft", "known_error": "We have no test on magnets, and in our tests on 54 other crystals with direct gaps over 1.2 eV, it missed the refractive index measured below the gap by 3% on average."}, "notes": ["In a magnet one shift for all transitions is crude, and those within an ion's own shell, which colour many such crystals, are missing. If p, d or f levels of Te form a band edge, spin–orbit coupling mixes them, which can brighten a weak or forbidden transition, though not one that parity forbids, and can shrink the spread between polarisations.", "Spin–orbit coupling, which is left out, narrows the band gap by an estimated 0.13 eV, and may move the onsets by as much.", "The onsets share the error of HSE06's gap. In our tests on eight chalcogenides of divalent manganese, HSE06 missed the measured gap by 0.3 eV on average, and was about 1 eV too narrow in the one oxide.", "The remaining notes are on the crystal's structure and ground state.", "Without a U, the gap in r²SCAN+rVV10 of a compound with moments on an open d shell can be several times too narrow.", "With spin–orbit coupling a gap in r²SCAN+rVV10 is usually too narrow, so it needn't be nearer the real one than the gap without.", "r²SCAN+rVV10 can choose the wrong magnetic order, or give one to a crystal that really has none."], "structure": {"cell": {"a": 6.39, "b": 12.702, "c": 15.402}, "sites": [["Cs", "8j", 0.2381, 0.3772, 0], ["Mn", "4a", 0, 0, 0.25], ["Mn", "8g", 0, 0.2552, 0.25], ["Te", "16k", 0.2376, 0.1286, 0.148]], "relaxed_in": "r²SCAN+rVV10", "starting_structure": "a measured one from the Crystallography Open Database"}, "values": {"refractive_index_at_long_wavelengths": 2.32, "electronic_permittivity": 5.38, "refractive_index_at_589_nm": 2.48, "refractive_index_at_589_nm_by_polarisation": {"along a": 2.51, "along b": 2.51, "along c": 2.43}, "birefringence_at_long_wavelengths": 0.06, "birefringence_at_589_nm": 0.082, "abbe_number": 9.4, "onset_of_direct_absorption_at_1_per_μm_eV": 2.97, "onset_above_band_gap_eV": 0.15, "onset_of_direct_absorption_at_10_per_μm_eV": 3.37, "direct_absorption_at_589_nm_per_μm": 0, "efficiency_of_an_ideal_solar_cell_0.5_μm_thick_by_direct_absorption_percent": 4.8}, "ground_state": {"method": "r²SCAN+rVV10", "program": "dft", "energy_above_hull_meV_per_atom": 0, "magnetic_order": "antiferromagnetic"}, "notes_on_the_results": {"notes": ["Every transition is moved up by 0.88 eV, which makes the least direct gap 2.89 eV, as in HSE06. The band gap in HSE06 is 2.82 eV, and without phonons nothing is absorbed between the two.", "The transition across r²SCAN+rVV10's least direct gap, at Γ, is weak: its Kane energy 2|p|²/m is 0.12 eV, as a mean over polarisations (0.36 along a, 0.00 along b and 0.00 along c). The first transition at that point whose mean Kane energy is 1 eV or more lies 0.74 eV higher.", "Some polarisation reaches 1 per μm at 2.92 eV, and at 3.05 eV all of them do, a spread of 0.12 eV. By axis, it is first reached at 2.92 eV along a, 2.98 eV along b and 3.05 eV along c.", "Up to 10 eV, the mean ε₂, smoothed, has a peak of 7.4 at 7.1 eV.", "Sunlight (AM1.5G) offers 2.9 mA/cm² above the band gap of 2.82 eV, of which a film 500 nm thick on a mirror, with no reflection at its front, absorbs 2.1 by direct transitions. With only the radiative loss of a perfect absorber with that gap, a film's efficiency would be 4.8%."]}, "run_times": {"this_property": ["HSE06 single point with band energies (18 atoms, 16 k-points, bands at 8 k-points, spin-polarised): 4.5 min on 16 vCPUs (AMD EPYC).", "r²SCAN+rVV10 single point with independent-particle optics, 2 runs (18 atoms, 72 k-points, spin-polarised): 2.5 min (1 k-point for the optics, 67 empty bands) and 50 min (137 empty bands) on 16 vCPUs (AMD EPYC).", "Together these used 15 vCPU-hours."]}}